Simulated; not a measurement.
{"formula": "La2IrAgGe4", "space_group": "Amm2", "property": "Mössbauer parameters", "of": {"nucleus": "193Ir"}, "method": {"name": "r²SCAN", "program": "dft", "known_error": "These runs use's own PAW data, which differ from the ground state's."}, "notes": ["Spin–orbit coupling is left out, which can move the gradients at and beside Ir. In our tests it moved some heavy elements' by next to nothing, and Bi's in Bi₂Se₃ by over half."], "values": {"sites": {"Ir": {"isomer_shift_mm_per_s": 0.04, "quadrupole_splitting_mm_per_s": 0.42, "Vzz_1e21_V_per_m2": 2.56, "asymmetry": 0.68, "Vzz_axis": "along b"}}}, "structure": {"cell": {"a": 4.433, "b": 4.453, "c": 17.509}, "sites": [["La", "2a", 0, 0, 0], ["La", "2b", 0.5, 0, 0.2188], ["Ir", "2a", 0, 0, 0.7934], ["Ag", "2b", 0.5, 0, 0.441], ["Ge", "2a", 0, 0, 0.3581], ["Ge", "2a", 0, 0, 0.6552], ["Ge", "2b", 0.5, 0, 0.5833], ["Ge", "2b", 0.5, 0, 0.8582]], "relaxed_in": "r²SCAN", "starting_structure": "a calculated one from the Open Quantum Materials Database"}, "ground_state": {"method": "r²SCAN", "program": "dft", "energy_above_hull_meV_per_atom": 39, "magnetic_order": "none"}, "notes_on_the_results": {"notes": ["The parameters are for atoms at rest. Velocities are for the γ ray of 73 keV. The splitting has the sign of eQVzz, for the ground level's tabulated quadrupole moment Q of +751 mb (Stone, IAEA, INDC(NDS)-0833, 2021).", "By Löwdin's projections in the DFT code, Ir's d orbitals hold 8.08 electrons, and dxy + dx²−y² − (dxz + dyz)/2 − dz² is +0.06, with z along the axis of Vzz. These counts move charge from anions to cations, so they compare only between sites with like neighbours, and to about 0.03 electron. A positive imbalance makes Vzz more positive, but uneven p orbitals, which aren't counted, often outweigh it.", "The isomer shift is against Ir metal, from the density at the nucleus by a straight line that is fitted to the measured shifts of 7 sites. So few sites make the known error itself unsure, and five of them are complex ions, which we calculated in salts of our own choice."]}, "run_times": {"this_property": ["r²SCAN single point with electric field gradients (8 atoms, 2,400 k-points): 5.2 min on 4 vCPUs (Intel Xeon).", "r²SCAN single point with electric field gradients on a coarser k-mesh as a check (8 atoms, 1,050 k-points): 2.9 min on 4 vCPUs (Intel Xeon).", "r²SCAN single point (8 atoms, 512 k-points): 45 s on 4 vCPUs (AMD EPYC).", "Together these used 36 vCPU-minutes."]}}